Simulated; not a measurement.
{"formula": "MnRhO4", "space_group": "Cmmm", "property": "orbital make-up of the electronic states", "method": {"name": "r²SCAN+U (U = 1.7 eV on Mn), with Löwdin's projections of the states", "program": "our DFT code", "known_error": "In our tests on eleven compounds of Cr to Ni, VASP's U, which acts on other orbitals than our DFT code's, gave the d states 1 to 9 points more of the valence edge, in one made the lowest empty state another band's, and moved the d states' centre up by up to 0.4 eV and the anion's p down by up to 0.6 in the five where those were compared, while another choice of orbitals often changes a share by 10 to 60% of itself."}, "notes": ["Our DFT code projects the states on free atoms' orbitals, made orthogonal by Löwdin's method, and our own script averages over energy, so counts and shares are approximate.", "A shell's centre is the mean energy of the middle 80% of its filled states, over all its element's atoms, and its marks are the means around their 10% and 90% points. Its count includes its share of the bonds, so a formally empty shell has one too.", "What a shell has below the lowest energy that is counted, as in the 2s bands of N, O and F, is left out, so its count can be short.", "Energies are from the Fermi level, and states are counted down to −12 eV. A shell may have gaps between its marks, so its centre is a mean and needn't be a level. Weight in a distant band can pull a mark far out, and the centre too.", "The U lowers the filled states of the shell that it acts on and raises the empty ones, so these figures depend on its size.", "Densities of states are of both spins, and are converged to about 5%, except beside narrow peaks and in dips. Those at the Fermi level are averaged over about 0.1 eV, so beside a steep edge they take in its tail.", "The rest of the states lies in shells that aren't named, such as most elements' outer s, or in no orbital, as between the atoms. Most metals' empty p shells aren't projected on, so their neighbours' counts and shares take in part of that weight.", "The remaining notes are on the crystal's structure and ground state.", "A non-collinear magnetic order, of which none was calculated, may be lower.", "r²SCAN+U can choose the wrong magnetic order, or give one to a crystal that really has none."], "caution": "The crystal's structure or ground state is in some doubt; see the notes after the results.", "values": {"filled_shells": {"Mn 3d": {"electrons_per_atom": 4.8, "centre_eV": -4.96, "lower_mark_eV": -7.2, "upper_mark_eV": -2.2}, "Rh 4d": {"electrons_per_atom": 6.9, "centre_eV": -3.65, "lower_mark_eV": -7.2, "upper_mark_eV": -0.7}, "O 2p": {"electrons_per_atom": 4.9, "centre_eV": -4.27, "lower_mark_eV": -7.1, "upper_mark_eV": -1.3}}, "states_at_the_fermi_level_per_eV_per_atom": 0.3, "mean_states_per_eV_per_atom_in_ranges_from_the_fermi_level": {"−1.5 to 0 eV": 0.54, "−0.3 to 0 eV": 0.34, "0 to 0.3 eV": 0.28, "0 to 1.5 eV": 0.26}, "shares_at_the_fermi_level_percent": {"O 2p": 48, "Rh 4d": 43, "Mn 3d": 6, "the rest": 2}, "states_at_the_fermi_level_per_eV_per_atom_of_its_element": {"Mn 3d": 0.11, "Rh 4d": 0.77, "O 2p": 0.22}}, "structure": {"cell": {"a": 6.307, "b": 6.304, "c": 2.983}, "sites": [["Mn", "2a", 0, 0, 0], ["Rh", "2c", 0.5, 0, 0.5], ["O", "4h", 0.1882, 0, 0.5], ["O", "4i", 0, 0.2998, 0]], "relaxed_in": "r²SCAN+U (U = 1.7 eV on Mn)", "starting_structure": "a calculated one, made by putting other elements into a structure from the Materials Project or the Crystallography Open Database and relaxing it with the learned potential PET-OMat"}, "ground_state": {"method": "r²SCAN+U", "program": "our DFT code", "energy_above_hull_meV_per_atom": 35, "magnetic_order": "ferrimagnetic"}, "notes_on_the_results": {"notes": ["Within 1.5 eV of the Fermi level the density of states, per eV and atom and averaged over about 0.1 eV, is highest (1.06) at −1.40 eV. It stays above half of that from −1.73 to −0.98 eV, which reaches beyond those 1.5 eV. Within 1.5 eV of the Fermi level it is lowest (0.17) at +0.75 eV.", "The remaining notes are on the crystal's structure and ground state.", "Another structure of this formula, one from Alexandria in space group I4_1md, lies 14 meV per atom below the crystal.", "The electrons with a U may settle in several states, and this is the lowest that a search found in this cell.", "The crystal comes out as a metal with its U, which suits insulators: a U favours moments, and an order of charges or orbitals that would open a gap can be missed.", "The ground state leaves out spin–orbit coupling, which is strong on Rh, and can change or remove the moments, and with them the order and any gap."]}, "run_times": {"this_property": ["Our DFT code, r²SCAN+U single point with density of states (6 atoms, 768 k-points, 4,950-point k-mesh for the density of states, spin-polarised): 45 s on 16 vCPUs (Intel Xeon)."]}}